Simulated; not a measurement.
{"formula": "KLiPaS3", "space_group": "P2_1/m", "property": "effective masses", "method": {"name": "r²SCAN+rVV10 without spin–orbit coupling or phonons, as the bare bands' conductivity masses, averaged over each edge's carriers at 300 K", "program": "The DFT code and BoltzTraP2 26.3.1"}, "notes": ["A carrier's mass is the harmonic mean over directions.", "The distance to the next band is the least at one k-point, among the states within 0.1 eV of the edge.", "The masses are averaged over magnetic domains.", "The moments are held in their order, which a real crystal may have lost at 300 K. Another order, even of nearly the same energy, can halve or double a heavy mass.", "Values are capped at 50 mₑ. A heavier mass is only rough, and the interpolation's noise can make it far too light.", "In reality an actinide's 5f bands are much changed by spin–orbit coupling and by correlation, which are left out, so the figures for any edge that is made of them are only a rough guide.", "The remaining notes are on the crystal's structure and ground state.", "Few compounds of Pa have been made, so a missing competing phase is likelier than usual.", "A partly filled 5f shell has several states in r²SCAN, and a calculation can end in one that is up to 0.1 eV per atom above the lowest, with another gap and another ranking of the magnetic orders.", "r²SCAN puts the filled 5f levels of protactinium too high and the empty ones too low, so the real gap may be much wider than r²SCAN's.", "With spin–orbit coupling a gap in r²SCAN+rVV10 is usually too narrow, so it needn't be nearer the real one than the gap without.", "r²SCAN+rVV10 can choose the wrong magnetic order, or give one to a crystal that really has none."], "caution": "Some of these results are doubtful; see the notes after them.", "values": {"electron_mass_mₑ": 11, "electron_masses_by_direction_mₑ": {"along b": 5.1, "at 6° from a": 15, "at 6° from the normal to the ab plane": "over 50"}, "electron_density_of_states_mass_mₑ": 7.5, "effective_density_of_conduction_states_at_300_K_per_cm3": 5.2e+20, "distance_to_the_next_conduction_band_of_its_spin_eV": 0.05, "hole_mass_mₑ": "over 50", "hole_masses_by_direction_mₑ": {"at 2° from a": "over 50", "along b": "over 50", "at 2° from the normal to the ab plane": "over 50"}, "hole_density_of_states_mass_mₑ": 20, "effective_density_of_valence_states_at_300_K_per_cm3": 2.3e+21, "distance_to_the_next_valence_band_of_its_spin_eV": 0.08}, "structure": {"cell": {"a": 8.669, "b": 4.116, "c": 8.929, "beta": 104.31}, "sites": [["K", "2e", 0.1995, 0.25, 0.2494], ["Li", "2e", 0.0789, 0.25, 0.5907], ["Pa", "2e", 0.6787, 0.25, 0.1608], ["S", "2e", 0.1246, 0.25, 0.8692], ["S", "2e", 0.5407, 0.25, 0.8407], ["S", "2e", 0.7997, 0.25, 0.4636]], "relaxed_in": "r²SCAN+rVV10", "starting_structure": "a calculated one from the Alexandria database"}, "ground_state": {"method": "r²SCAN+rVV10", "program": "dft", "energy_above_hull_meV_per_atom": 33, "magnetic_order": "antiferromagnetic"}, "notes_on_the_results": {"notes": ["Electrons: 5.13 mₑ along b, 15.2 at 6° from a and 100 at 6° from the normal to the ab plane, with a harmonic mean of 11.1. Their density-of-states mass, with all bands and valleys, is 7.53 mₑ. At the edge's own wavevector, the next band of its spin lies 0.15 eV higher. Among the states within 0.1 eV of the edge, that vertical distance falls to about 0.05 eV.", "Holes: 96 mₑ at 2° from a, 590 along b and 980 at 2° from the normal to the ab plane, with a harmonic mean of 230. Their density-of-states mass, with all bands and valleys, is 20.1 mₑ. At the edge's own wavevector, the next band of its spin lies 0.10 eV lower. Among the states within 0.1 eV of the edge, that vertical distance falls to about 0.08 eV.", "The gap of these bands, 0.64 eV, is well under HSE06's, 2.10, so their edges may be other states than the real ones, or have other shapes.", "The magnetic cell is twice as large as the crystal's primitive cell. That folds the bands, so the next band can be the same one, brought from another wavevector.", "The remaining notes are on the crystal's structure and ground state.", "The ground state's moments on protactinium are the spins alone, without the orbital moments that spin–orbit coupling brings. The real moments on protactinium, and their order, may be quite different, or they may vanish."], "on_the_method": {"known_error": "We have no test on magnets or on bands as narrow as its electrons' and holes', whose masses depend strongly on the functional, and whose real carriers often hop as small polarons."}}, "run_times": {"this_property": ["r²SCAN+rVV10 single point with band energies, 6 runs (24 atoms, 72 k-points, spin-polarised): from 23 s (bands at 46 k-points) to 6.1 min (bands at 320 k-points) on 16 vCPUs, summing to 14 min.", "BoltzTraP2, band interpolation and Boltzmann transport (24 atoms, 18 bands, 227 irreducible k-points): 5 s on 4 vCPUs (AMD EPYC).", "Together these used 3.7 vCPU-hours."]}}